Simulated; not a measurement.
{"formula": "C13H14FNO7S", "space_group": "P2_1", "property": "relaxed structure and formation energy", "method": {"name": "r²SCAN+rVV10", "program": "dft", "known_error": "On molecular and organic crystals with hydrogen in our tests, none with a Hubbard U, it put 14 formation energies 0.1 eV per atom below their measured enthalpies, and made volumes 5% too small, on average. Its competing phases and elements may have used any of our builds. Put on one zero, their energies agreed within 0.13 meV per atom in nine of ten, but about one magnetic run in fifty ended in another state."}, "notes": ["The hull is built from a list of measured and predicted phases of these elements, in the same method. Most of those were relaxed by a learned potential and then loosely by DFT, which in a few left the potential's cell as it was.", "The formation energy leaves out zero-point energy, which matters with so much hydrogen, and in our tests those of compounds rich in N–H bonds lay 0.06 to 0.19 eV per atom below their measured enthalpies.", "The cohesive energy is relative to free atoms, and not to free molecules.", "An organic compound can lie far above the hull and still keep, since its bonds change only over high barriers.", "The groups are judged by their atoms' distances, and leave out bonds to metals.", "A label such as C1 counts that element's sites, in the structure's order.", "The formation energy is relative to graphite, H₂ molecules, O₂ molecules, N₂ molecules, orthorhombic S₈ and F₂ molecules.", "Our list of phases has no other structure of this formula, so none was compared.", "In a crystal of molecules, the gap in r²SCAN+rVV10 was typically 35 to 45% narrower than by G₀W₀ in our tests."], "structure": {"cell": {"a": 6.487, "b": 12.396, "c": 8.456, "beta": 95.93}, "sites": [["C", "2a", 0.0902, 0, 0.1903], ["C", "2a", 0.1032, 0.025, 0.3498], ["C", "2a", 0.1098, 0.893, 0.1405], ["C", "2a", 0.1349, 0.9434, 0.4635], ["C", "2a", 0.1335, 0.8113, 0.2514], ["C", "2a", 0.144, 0.8352, 0.4142], ["C", "2a", 0.1615, 0.9695, 0.6327], ["C", "2a", 0.3264, 0.3948, 0.3718], ["C", "2a", 0.3386, 0.3071, 0.4745], ["C", "2a", 0.3437, 0.4999, 0.4282], ["C", "2a", 0.3665, 0.3246, 0.6374], ["C", "2a", 0.3739, 0.518, 0.5913], ["C", "2a", 0.3837, 0.4298, 0.6919], ["H", "2a", 0.0837, 0.1071, 0.3888], ["H", "2a", 0.1083, 0.8747, 0.015], ["H", "2a", 0.1464, 0.7279, 0.2153], ["H", "2a", 0.172, 0.7869, 0.6253], ["H", "2a", 0.1709, 0.3205, 0.1767], ["H", "2a", 0.1971, 0.0838, 0.7835], ["H", "2a", 0.2546, 0.4441, 0.1379], ["H", "2a", 0.3263, 0.2257, 0.4281], ["H", "2a", 0.289, 0.7182, 0.8828], ["H", "2a", 0.3301, 0.5675, 0.3465], ["H", "2a", 0.3742, 0.2582, 0.721], ["H", "2a", 0.3854, 0.5988, 0.6401], ["H", "2a", 0.4208, 0.3348, 0.161], ["H", "2a", 0.511, 0.6709, 0.9342], ["O", "2a", -0.0011, 0.701, 0.8649], ["O", "2a", 0.1313, 0.5691, 0.0633], ["O", "2a", 0.1716, 0.8994, 0.7375], ["O", "2a", 0.166, 0.7539, 0.5179], ["O", "2a", 0.1784, 0.0732, 0.6651], ["O", "2a", 0.235, 0.1138, 0.9672], ["O", "2a", 0.4347, 0.7237, 0.8665], ["N", "2a", 0.2923, 0.3743, 0.2009], ["S", "2a", 0.0447, 0.1025, 0.0477], ["F", "2a", 0.4096, 0.4467, 0.8502]], "relaxed_in": "r²SCAN+rVV10", "before_relaxation": {"source": "a measured one from the Crystallography Open Database", "space_group": "P2_1", "cell": {"a": 6.798, "b": 12.551, "c": 8.531, "beta": 96.53}, "sites": [["C", "2a", 0.0884, 0, 0.1981], ["C", "2a", 0.1014, 0.0233, 0.3556], ["C", "2a", 0.1099, 0.8945, 0.1483], ["C", "2a", 0.1352, 0.9425, 0.4684], ["C", "2a", 0.1369, 0.8141, 0.2569], ["C", "2a", 0.1474, 0.8367, 0.4185], ["C", "2a", 0.1605, 0.9681, 0.6378], ["C", "2a", 0.3217, 0.392, 0.3634], ["C", "2a", 0.334, 0.3068, 0.4652], ["C", "2a", 0.3411, 0.4956, 0.4168], ["C", "2a", 0.3643, 0.3254, 0.6264], ["C", "2a", 0.3722, 0.5145, 0.5776], ["C", "2a", 0.3827, 0.4279, 0.6784], ["H", "2a", 0.0878, 0.0935, 0.388], ["H", "2a", 0.1059, 0.8793, 0.0413], ["H", "2a", 0.1484, 0.7442, 0.2233], ["H", "2a", 0.179, 0.7758, 0.609], ["H", "2a", 0.19, 0.3228, 0.173], ["H", "2a", 0.193, 0.0838, 0.762], ["H", "2a", 0.252, 0.4308, 0.141], ["H", "2a", 0.3221, 0.2375, 0.4265], ["H", "2a", 0.322, 0.7208, 0.881], ["H", "2a", 0.3335, 0.552, 0.3458], ["H", "2a", 0.372, 0.269, 0.6975], ["H", "2a", 0.3857, 0.5836, 0.6167], ["H", "2a", 0.396, 0.3428, 0.16], ["H", "2a", 0.496, 0.6818, 0.945], ["O", "2a", 0.0007, 0.698, 0.8585], ["O", "2a", 0.1305, 0.5669, 0.0524], ["O", "2a", 0.1703, 0.8994, 0.7415], ["O", "2a", 0.171, 0.7543, 0.52], ["O", "2a", 0.1754, 0.0702, 0.6704], ["O", "2a", 0.2157, 0.1121, 0.9747], ["O", "2a", 0.4444, 0.7262, 0.8885], ["N", "2a", 0.2851, 0.3707, 0.1922], ["S", "2a", 0.0388, 0.1013, 0.0551], ["F", "2a", 0.4113, 0.4467, 0.8366]]}}, "values": {"formation_energy_eV_per_atom": -0.52, "energy_above_hull_meV_per_atom": 184, "cohesive_energy_eV_per_atom": 4.89, "band_gap_eV": 3.55, "gap_is_direct": false, "least_direct_gap_eV": 3.6, "density_g_per_cm3": 1.71, "volume_Å3_per_atom": 9.14, "magnetic_order": "none", "covalent_groups_of_non_metals_per_formula_unit": {"C7H5O6S": 1, "C6H7FN": 1, "H2O": 1}, "dimensions_of_bonding": 0, "is_polar": true, "nearest_neighbours_Å": {"H–O": 0.97, "H–N": 1.03, "C–H": 1.08, "C–O": 1.24, "C–F": 1.35, "C–C": 1.38, "O–S": 1.46}, "neighbours": {"C1": "2 C at 1.38 and 1.40 Å (121° apart) and 1 S at 1.76 Å", "C2, C3, C5, C9, C10, C11 and C12": "1 H at 1.08 Å and 2 C at 1.38 to 1.40 Å (C–C–C 118 to 120°)", "C4": "3 C (1 at 1.40, 1 at 1.41 and 1 at 1.46 Å)", "C6": "1 O at 1.33 Å and 2 C at 1.40 and 1.41 Å", "C7": "2 O at 1.24 and 1.32 Å (123° apart) and 1 C at 1.46 Å", "C8": "2 C at 1.39 Å and 1 N at 1.46 Å", "C13": "1 F at 1.35 Å and 2 C at 1.38 Å", "H1, H2, H3, H8, H10, H11 and H12": "1 C at 1.08 Å", "H4 and H6": "1 O at 0.99 to 1.00 Å, facing 1 O at 1.59 to 1.69 Å (O–H···O 149 to 174°)", "H5 and H7": "1 N at 1.03 to 1.04 Å, facing 1 O at 1.83 to 1.86 Å (N–H···O 164 to 167°)", "H9 and H14": "1 O at 0.97 Å, facing 1 O at 1.88 to 1.90 Å (O–H···O 151 to 167°)", "H13": "1 N at 1.05 Å, facing 1 O at 1.70 Å (N–H···O 153°)", "O1, O2 and O6": "1 S at 1.46 to 1.48 Å", "O3": "1 C at 1.24 Å", "O4 and O5": "1 H at 0.99 to 1.00 Å and 1 C at 1.32 to 1.33 Å", "O7": "2 H at 0.97 Å (108° apart)", "N": "3 H (1 at 1.03, 1 at 1.04 and 1 at 1.05 Å) and 1 C at 1.46 Å", "S": "3 O (1 at 1.46, 1 at 1.47 and 1 at 1.48 Å) and 1 C at 1.76 Å", "F": "1 C at 1.35 Å"}, "lowest_mixture_of_other_formulas": [{"formula": "C", "share_of_atoms": 0.324}, {"formula": "NH4HCO3", "space_group": "Pccn", "share_of_atoms": 0.27, "formation_energy_eV_per_atom": -0.965, "structure_is_from": "the Materials Project"}, {"formula": "H2O", "space_group": "R-3", "share_of_atoms": 0.243, "formation_energy_eV_per_atom": -1.067, "structure_is_from": "the Materials Project"}, {"formula": "(H3O)F", "space_group": "Pnma", "share_of_atoms": 0.135, "formation_energy_eV_per_atom": -1.363, "structure_is_from": "the Materials Project"}, {"formula": "S", "share_of_atoms": 0.027}], "energy_above_that_mixture_meV_per_atom": 184}, "measured": ["Measured at 295 K: a = 6.798 Å, b = 12.551 Å, c = 8.531 Å and β = 96.53° (Acta Crystallographica C, 2005; COD 2014625). The relaxed volume is 6.5% smaller. In the measured cell, the relaxed fractional coordinates put every atom but H within 0.20 Å of its measured place, and every H within 0.27 Å. A measured place of H is often rough, above all where it was found with X-rays, which hardly see H and put it too near the atom that it is bonded to."], "notes_on_the_results": {"notes": ["DFT reaches this structure both by itself and after a learned potential has taken the relaxation's first steps. No distortion of lower symmetry was looked for, except any that an order of spins or orbitals brings, so the crystal may be unstable against one.", "Its volume ends 6% smaller than in the measured structure from which it began. The calculation leaves out thermal and zero-point expansion.", "The strongest bonds, judged by their lengths, form separate C₇H₅O₆S, C₆H₇NF and H₂O groups, and the shortest contact between those is H–O at 1.59 Å. That joins two of one kind of part, and not parts of different kinds. Between atoms other than H it is O–O at 2.59 Å.", "No moments survive from a start with parallel spins.", "The band gap is indirect, from Γ to the zone-boundary point k = (0.5, 0, −0.5). The least direct gap lies at the zone-boundary point k = (0.5, 0, −0.5). Here k is in the reciprocal axes of the conventional cell."]}, "run_times": {"relaxation_and_ground_state": ["The learned potential PET-MAD, first guess at the structure, which DFT may not use (74 atoms): 49 s on 4 vCPUs (AMD EPYC).", "r²SCAN+rVV10 single point, 2 runs (74 atoms, 20 k-points, spin-polarised): 18 to 20 s each on 16 vCPUs (AMD EPYC).", "r²SCAN+rVV10 relaxation, 3 runs (74 atoms): from 36 s (60 k-points, 2 steps) to 44 s (12 k-points, 11 steps) on 16 vCPUs, summing to 1.9 min.", "r²SCAN+rVV10 single point with band energies, 3 runs (74 atoms, 20 k-points): from 12 s (bands at 10 k-points) to 76 s (bands at 64 k-points) on 16 vCPUs, summing to 2.2 min.", "Together these used 79 vCPU-minutes."]}}